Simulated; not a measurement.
{"formula": "CaMg3(CO3)4", "space_group": "R32", "property": "elastic stiffness", "method": {"name": "r²SCAN, from the stresses under strains of about 1% with the atoms relaxed, at 0 K", "program": "dft", "known_error": "In our tests of r²SCAN on semiconductors and insulators without moments, the bulk modulus was typically 6% from the measured one (167 crystals), and the shear modulus 4%, mostly too high (57)."}, "notes": ["The constants are the independent ones, in Voigt's notation, with x along a and y in the plane of a and b.", "The first three moduli are a polycrystal's, as Hill's means of Reuss's and Voigt's bounds, and they give the sound speeds and the Debye temperature. The hydrostatic bulk modulus is a single crystal's, in the limit of zero pressure. The minimum conductivity is Cahill's estimate of what vibrations alone would carry in the same solid fully disordered, at high temperature, and isn't the crystal's.", "An elastically stable crystal can still have unstable vibrations.", "The remaining notes are on the crystal's structure and ground state.", "The gap in r²SCAN is typically 20 to 30% too narrow, by our tests."], "values": {"bulk_modulus_GPa": 110, "shear_modulus_GPa": 47.2, "young_modulus_GPa": 124, "poisson_ratio": 0.31, "elastically_stable": true, "elastic_constants_GPa": {"C11": 231, "C12": 99.0, "C13": 60.4, "C33": 136, "C44": 38.3, "C14": 23.3}, "density_g_per_cm3": 2.89, "hydrostatic_bulk_modulus_GPa": 104, "bulk_modulus_bounds_GPa": [104, 115], "shear_modulus_bounds_GPa": [40.6, 53.9], "universal_anisotropy_index": 1.7, "bulk_over_shear_modulus": 2.33, "young_moduli_along_x_y_z_GPa": [151, 151, 114], "linear_compressibilities_along_x_y_z_per_TPa": [2.01, 2.01, 5.55], "longitudinal_sound_speed_km_per_s": 7.73, "transverse_sound_speed_km_per_s": 4.04, "mean_sound_speed_km_per_s": 4.52, "debye_temperature_K": 622, "minimum_lattice_thermal_conductivity_W_per_m_K": 1.9}, "measured": ["Measured: density 2.87 g/cm³ (huntite, calculated from X-ray cell).", "Measured: density 2.88 g/cm³ (huntite, 299 K, X-ray).", "Measured: density 2.88 g/cm³ (huntite, X-ray)."], "structure": {"cell": {"a": 9.507, "c": 7.773}, "sites": [["Ca", "3a", 0, 0, 0], ["Mg", "9d", 0.5438, 0, 0], ["C", "3b", 0, 0, 0.5], ["C", "9e", 0.4553, 0, 0.5], ["O", "9e", 0.5909, 0, 0.5], ["O", "9e", 0.8649, 0, 0.5], ["O", "18f", 0.0106, 0.2088, 0.1826]], "relaxed_in": "r²SCAN", "starting_structure": "a measured one from the Crystallography Open Database"}, "ground_state": {"method": "r²SCAN", "program": "dft", "energy_above_hull_meV_per_atom": 5, "magnetic_order": "none"}, "run_times": {"this_property": ["r²SCAN relaxation in a fixed cell for the elastic constants, 5 runs (20 atoms, 100 k-points): from 9 s (4 steps) to 21 s (6 steps) on 16 vCPUs (AMD EPYC), summing to 83 s."]}}